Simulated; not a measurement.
{"formula": "Na2CoSi4O10", "space_group": "P-1", "property": "electronic permittivity and Born charges", "method": {"name": "HSE06 perturbation theory, with the ions held, on the structure from r²SCAN+U (U = 2.3 eV on Co), in its magnetic order", "program": "dft", "known_error": "In our tests of HSE06 on 15 magnetic insulators, beside four in which it gave no value or didn't finish, the electronic permittivity was typically 6% from the measured one, and no crystal's mean error was much over 10%, except in two compounds of Eu, whose values were 20 and 51% too high."}, "notes": ["The indices and the reflectance, at normal incidence, hold well below the gap and above the vibrations, and the polarisability is by Clausius and Mossotti's relation. A single permittivity is a mean over directions, and the single index and the reflectance follow from the mean electronic permittivity. The principal indices are listed lowest first, and the birefringence is their spread.", "Tensors have x along a and y in the plane of a and b, and a Born tensor is that of the atom at its site's listed position, with a row for each direction of the field. An element's sites are numbered in the structure's order.", "The structure's stability wasn't tested in HSE06.", "The remaining notes are on the crystal's structure and ground state.", "In our tests on oxides, the gap in r²SCAN with a U missed measured ones by 0.5 eV on average, and was about as often too wide as too narrow.", "r²SCAN+U can choose the wrong magnetic order, or give one to a crystal that really has none."], "caution": "The crystal's structure or ground state is in some doubt; see the notes after the results.", "structure": {"cell": {"a": 6.948, "b": 7.682, "c": 9.789, "alpha": 101.34, "beta": 102.72, "gamma": 115.47}, "sites": [["Na", "2i", 0.1602, 0.258, 0.478], ["Na", "2i", 0.2366, 0.7742, 0.9213], ["Co", "2i", 0.2554, 0.1919, 0.0788], ["Si", "2i", 0.1087, 0.8638, 0.2404], ["Si", "2i", 0.262, 0.5637, 0.305], ["Si", "2i", 0.3098, 0.1192, 0.7464], ["Si", "2i", 0.4066, 0.7864, 0.6391], ["O", "2i", 0.0675, 0.8937, 0.0823], ["O", "2i", 0.0741, 0.125, 0.6822], ["O", "2i", 0.0963, 0.6445, 0.2296], ["O", "2i", 0.1549, 0.3265, 0.2268], ["O", "2i", 0.2475, 0.895, 0.6378], ["O", "2i", 0.2854, 0.5996, 0.4808], ["O", "2i", 0.3503, 0.046, 0.3647], ["O", "2i", 0.3869, 0.1427, 0.9162], ["O", "2i", 0.4346, 0.7091, 0.7758], ["O", "2i", 0.4844, 0.2949, 0.6959]], "relaxed_in": "r²SCAN+U (U = 2.3 eV on Co)", "starting_structure": "a calculated one from the Materials Project"}, "values": {"electronic_permittivity": 2.44, "refractive_index": 1.56, "principal_refractive_indices": [1.541, 1.567, 1.574], "birefringence": 0.033, "reflectance_below_the_gap": 0.048, "electronic_polarisability_Å3_per_formula_unit": 16.8, "electronic_permittivity_tensor": [[2.45, -0.02, 0], [-0.02, 2.38, -0.01], [0, -0.01, 2.48]], "born_charges_e": [{"site": "Na1", "mean": 1.15, "tensor": [[1.1, 0.03, 0.03], [0, 1.15, -0.06], [0.02, -0.01, 1.2]]}, {"site": "Na2", "mean": 1.09, "tensor": [[1.19, 0, -0.01], [0.04, 1.03, 0.05], [0, 0.02, 1.06]]}, {"site": "Co", "mean": 2.1, "tensor": [[2.22, 0.07, 0.01], [-0.13, 1.52, 0.18], [-0.01, 0.06, 2.54]]}, {"site": "Si1", "mean": 3.14, "tensor": [[3.38, -0.29, 0.13], [-0.13, 3.16, -0.21], [0.18, -0.36, 2.89]]}, {"site": "Si2", "mean": 3.25, "tensor": [[3.0, -0.17, 0.03], [-0.13, 3.55, 0.2], [-0.16, 0.14, 3.21]]}, {"site": "Si3", "mean": 3.12, "tensor": [[3.36, 0.04, -0.43], [0.22, 3.05, -0.2], [-0.14, -0.21, 2.95]]}, {"site": "Si4", "mean": 3.1, "tensor": [[3.06, -0.23, 0.11], [-0.14, 2.81, -0.12], [-0.02, 0.3, 3.42]]}, {"site": "O1", "mean": -1.67, "tensor": [[-1.46, -0.04, -0.29], [-0.04, -1.62, 0.31], [-0.29, 0.34, -1.94]]}, {"site": "O2", "mean": -1.72, "tensor": [[-2.73, 0.03, 0.08], [-0.04, -1.1, 0.18], [0.05, 0.15, -1.34]]}, {"site": "O3", "mean": -1.75, "tensor": [[-1.83, 0.87, -0.3], [0.76, -2.24, 0.16], [-0.28, 0.24, -1.18]]}, {"site": "O4", "mean": -1.66, "tensor": [[-1.44, 0.25, 0.27], [0.32, -1.9, -0.53], [0.31, -0.44, -1.66]]}, {"site": "O5", "mean": -1.72, "tensor": [[-2.04, 0.72, 0.29], [0.52, -1.66, -0.27], [0.22, -0.35, -1.47]]}, {"site": "O6", "mean": -1.79, "tensor": [[-1.08, 0.06, 0.21], [0.05, -1.37, -0.26], [0.28, -0.34, -2.93]]}, {"site": "O7", "mean": -1.68, "tensor": [[-1.77, -0.57, -0.37], [-0.53, -1.73, -0.22], [-0.32, -0.3, -1.53]]}, {"site": "O8", "mean": -1.62, "tensor": [[-1.56, -0.02, 0.4], [-0.08, -1.13, 0.24], [0.3, 0.25, -2.16]]}, {"site": "O9", "mean": -1.58, "tensor": [[-1.55, 0.08, -0.37], [0.09, -1.32, 0.3], [-0.35, 0.2, -1.87]]}, {"site": "O10", "mean": -1.76, "tensor": [[-1.87, -0.85, 0.19], [-0.79, -2.21, 0.24], [0.21, 0.31, -1.2]]}]}, "ground_state": {"method": "r²SCAN+U", "program": "dft", "energy_above_hull_meV_per_atom": 0, "magnetic_order": "ferromagnetic", "kind_of_order_is_decided_in_this_method": false}, "notes_on_the_results": {"notes": ["The remaining notes are on the crystal's structure and ground state.", "The magnetic order is undecided, since the lowest states are too close to rank with confidence."]}, "run_times": {"this_property": ["HSE06 single point (34 atoms, 8 k-points, spin-polarised): 11 min on 16 vCPUs (Intel Xeon).", "HSE06 DFPT permittivity and Born charges with their ground state (34 atoms, 8 k-points, further k-points of its own for the field's response, spin-polarised): 13 min on 32 vCPUs (Intel Xeon).", "Together these used 9.6 vCPU-hours."]}}